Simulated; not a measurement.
{"formula": "RbNp2Cl7", "space_group": "Cmmm", "property": "relaxed structure and formation energy", "method": {"name": "r²SCAN+rVV10", "program": "dft", "known_error": "On compounds of Pa to Cm in our tests, with or without rVV10, it missed over 50 measured formation enthalpies by 0.07 to 0.08 eV per atom and 147 volumes by 2.2% on average."}, "notes": ["A learned potential took the relaxation's first steps, and DFT finished it. No distortion of lower symmetry was looked for, except any that an order of spins or orbitals brings, so the crystal may be unstable against one.", "The values with spin–orbit coupling rest on a further run, with no atom moved and the spins started along c. All the others leave it out. With Pa to Cm we haven't tested the coupling's effect on the formation energy against measurement, and it can differ much between functionals and between programs.", "The hull is built from a list of measured and predicted phases of these elements, in the same method. Most of those were relaxed by a learned potential and then loosely by DFT, which in a few left the potential's cell as it was.", "In our tests the cohesive energies of Th to Cm missed by up to 1 eV per atom.", "A label such as Cl1 counts that element's sites, in the structure's order.", "The formation energy is relative to bcc Rb, α-Np and Cl₂ molecules.", "Our list of phases has no other structure of this formula, so none was compared.", "A partly filled 5f shell has several states in r²SCAN, and a calculation can end in one that is up to 0.1 eV per atom above the lowest, with another gap and another ranking of the magnetic orders.", "The moments on neptunium are the spins alone, without the orbital moment, which opposes the spin and is usually as large or larger. The real moments on neptunium, and their order, may be quite different, or they may vanish.", "Neptunium has no stable isotope, so this crystal is radioactive.", "With spin–orbit coupling a gap in r²SCAN+rVV10 is usually too narrow, so it needn't be nearer the real one than the gap without.", "r²SCAN+rVV10 can choose the wrong magnetic order, or give one to a crystal that really has none."], "caution": "Some of these results are doubtful; see the notes after them.", "values": {"formation_energy_eV_per_atom": -2.412, "energy_above_hull_meV_per_atom": 92, "cohesive_energy_eV_per_atom": 4.4, "band_gap_eV": 1.67, "gap_is_direct": true, "least_direct_gap_eV": 1.67, "density_g_per_cm3": 4.11, "volume_Å3_per_atom": 32.66, "magnetic_order": "ferromagnetic", "kind_of_order_is_decided_in_this_method": false, "net_moment_μB_per_formula_unit": 8.0, "formation_energy_with_spin_orbit_eV_per_atom": -2.365, "band_gap_with_spin_orbit_eV": 1.54, "dimensions_of_bonding": 3, "is_polar": false, "nearest_neighbours_Å": {"Np–Cl": 2.74, "Rb–Cl": 3.68}, "neighbours": {"Rb": "10 Cl (8 at 3.68 and 2 at 3.79 Å)", "Np": "7 Cl at 2.74 to 2.84 Å [NpCl₇ pentagonal bipyramid]", "Cl1": "2 Np at 2.75 Å (180° apart)", "Cl2": "2 Np at 2.74 Å (164° apart) and 1 Rb at 3.79 Å", "Cl3": "2 Np at 2.82 and 2.84 Å (108° apart) and 2 Rb at 3.68 Å"}, "lowest_mixture_of_other_formulas": [{"formula": "NpCl3", "space_group": "P6_3/m", "share_of_atoms": 0.6, "formation_energy_eV_per_atom": -2.533, "structure_is_from": "the Materials Project"}, {"formula": "Rb2NpCl5", "space_group": "Pnma", "share_of_atoms": 0.4, "formation_energy_eV_per_atom": -2.46, "structure_is_by_analogy": true}], "energy_above_that_mixture_meV_per_atom": 92}, "structure": {"cell": {"a": 8.698, "b": 13.858, "c": 5.419}, "sites": [["Rb", "2a", 0, 0, 0], ["Np", "4j", 0, 0.3015, 0.5], ["Cl", "2c", 0.5, 0, 0.5], ["Cl", "4i", 0, 0.2735, 0], ["Cl", "8q", 0.1886, 0.1359, 0.5]], "relaxed_in": "r²SCAN+rVV10", "before_relaxation": {"source": "a calculated one from the Alexandria database", "space_group": "Cmmm", "cell": {"a": 8.697, "b": 14.129, "c": 5.432}, "sites": [["Rb", "2a", 0, 0, 0], ["Np", "4j", 0, 0.3055, 0.5], ["Cl", "2c", 0.5, 0, 0.5], ["Cl", "4i", 0, 0.2935, 0], ["Cl", "8q", 0.1871, 0.1402, 0.5]]}}, "notes_on_the_results": {"notes": ["Through its 7 Cl, Np shares edges with 2 Np, and corners with 3 Np. That count leaves out Rb.", "The band gap is direct, at the zone-boundary point k = (0, 0, 0.5). Both edges of the gap belong to the majority spin. The valence bands are as high at a point near k = (0.2, 0, 0.03), to within 0.01 eV. r²SCAN puts the filled 5f levels of neptunium too high and the empty ones too low, so the real gap may be much wider than r²SCAN's, as it was by 1.5 to 2 eV in our tests of three dioxides. Here k is in the reciprocal axes of the conventional cell.", "A run with spin–orbit coupling can settle in several states, so it was started both afresh and from the saved density of a run without the coupling. The start from the density gives the values with the coupling, since it ended 186 meV per Np atom below the fresh start, which had a gap of 1.11 eV. These starts can't rule out a still lower state. Each run that read the density was on the DFT code, and its time includes a repeat of the run that saved it.", "Its orders lie further apart than couplings of spins could put them, mostly by their fillings of the 5f orbitals, so the order is in doubt."]}, "run_times": {"relaxation_and_ground_state": ["The learned potential PET-OMat, first guess at the structure, which DFT may not use (10 atoms): 8 s on 4 vCPUs (AMD EPYC).", "r²SCAN+rVV10 single point, 11 runs (spin-polarised): from 49 s (10 atoms, 48 k-points, light settings) to 2.4 min (20 atoms, 16 k-points, light settings) on 4 vCPUs (Intel Xeon), summing to 16 min.", "r²SCAN+rVV10 single point, 5 runs (20 atoms, spin-polarised): from 42 s (24 k-points, light settings) to 2.1 min (60 k-points) on 16 vCPUs (Intel Xeon), summing to 6.2 min.", "r²SCAN+rVV10 relaxation, 3 runs (spin-polarised): from 56 s (10 atoms, 120 k-points, 2 steps) to 3.3 min (20 atoms, 60 k-points, 5 steps) on 16 vCPUs (Intel Xeon), summing to 6.3 min.", "r²SCAN+rVV10 relaxation (20 atoms, 60 k-points, spin-polarised, 5 steps): 2.4 min on 32 vCPUs (Intel Xeon).", "r²SCAN+rVV10 single point with band energies, 2 runs (10 atoms, 120 k-points, spin-polarised): 44 s (bands at 24 k-points) and 54 s (bands at 59 k-points) on 16 vCPUs (Intel Xeon).", "r²SCAN+rVV10 single point with band energies (10 atoms, 24 k-points, bands at 14 k-points, spin-polarised): 76 s on 4 vCPUs (Intel Xeon).", "r²SCAN+rVV10+SOC single point with band energies, 2 runs (10 atoms, 24 k-points): 1.8 min (bands at 14 k-points) and 7.8 min (with a search for the band edges over many further k-points) on 16 vCPUs (Intel Xeon).", "r²SCAN+rVV10+SOC single point with band energies, 2 runs (10 atoms, 24 k-points): 4.5 min (bands at 14 k-points) and 18 min (with a search for the band edges over many further k-points) on 4 vCPUs (Intel Xeon).", "Together these used 10 vCPU-hours."]}}